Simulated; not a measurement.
{"formula": "Fe2In2O7", "space_group": "Fd-3m", "property": "lattice thermal conductivity", "of": {"temperature_K": 300}, "method": {"name": "the phonons' Boltzmann equation with three-phonon, four-phonon and isotope scattering but none by electrons or spins, and wave-like tunnelling between branches, on forces from r²SCAN+U", "program": "The DFT code, phono3py 4.13 and FourPhonon 1.3, with our own scripts for the force constants", "known_error": "In our tests near 300 K, some in PBEsol, crystals that were too anharmonic for this method or had imaginary modes came out at 0.3 to 4 times the measured value."}, "notes": ["The crystal is taken as perfectly ordered, and any mixing of its elements on one kind of site, as in a solid solution, would usually lower the conductivity, and greatly if their masses differ widely.", "The forces are those of the ferromagnetic state that was calculated, at 0 K. Heat that the spins carry is left out, and so is their scattering of phonons. That scattering would lower the lattice's part, above all where the spins are disordered. In r²SCAN+U the crystal has no gap, or one of under 0.1 eV. Heat that electrons carry, which is most of a good metal's, is left out, and so is their scattering of phonons. In our test, InAs, InSb and black phosphorus, whose calculated gaps are under 0.1 eV, came within 13% of their measured conductivities. Cu, TiC and θ-TaN came within 15% of the lattice's part in published calculations that have that scattering, but W was 4 times as high. Al was about 2 to 3.5 times as high as published even without it. TiN, HfN, TaC and NbC, which were checked for their high values, were 4 to 9 times as high as published lattice parts.", "An element's sites are numbered in the order in which the structure lists them.", "The supercells' electrons are smeared by 0.2 eV, which weakens any anomaly that comes from the Fermi surface.", "Wavevectors q are in the reciprocal axes of the conventional cell.", "The remaining notes are on the crystal's structure and ground state.", "r²SCAN+U can choose the wrong magnetic order, or give one to a crystal that really has none."], "caution": "Some of these results are doubtful; see the notes after them.", "values": {"conductivity_W_per_m_K": null}, "structure": {"origin_choice": 2, "cell": {"a": 9.836}, "sites": [["Fe", "16c", 0, 0, 0], ["In", "16d", 0.5, 0.5, 0.5], ["O", "8b", 0.375, 0.375, 0.375], ["O", "48f", 0.3338, 0.125, 0.125]], "relaxed_in": "r²SCAN+U (U = 2.5 eV on Fe)", "starting_structure": "a guess, made by putting other elements into another crystal's structure, and relaxing or resizing it with learned potentials"}, "ground_state": {"method": "r²SCAN+U", "program": "dft", "energy_above_hull_meV_per_atom": 113, "magnetic_order": "ferromagnetic", "kind_of_order_is_decided_in_this_method": false}, "notes_on_the_results": {"notes": ["The conductivity isn't settled, since at 300 K the calculated widths of its phonons are on average 23.5% of their frequencies, counting none as over 100%, and we trust this perturbation theory only up to 8%. The fitted force constants give no imaginary phonon.", "The solution itself came to 1.70 W/(m K), as a mean over directions. That and the figures below may be far off, and count as no values. In our tests, crystals that were too anharmonic mostly came out at 0.4 to 0.9 times their measured conductivities, but CuI at 4 times. The force constants were fitted to the forces in 32 randomly displaced supercells, without the long-range forces of Born charges, which need a gap.", "The heat capacity is 3.10 MJ/(m³ K). In displacements as large as classical thermal motion's, the cubic forces are 16% of the harmonic ones. The strongest bonds set that figure, which says little of a loosely held atom. Over all the modes, most of which carry little heat, the phonons' widths are on average 23.5% of their frequencies. Four-phonon collisions make 19% of the scattering of those that carry the heat.", "Half of the heat is carried by phonons below 218 cm⁻¹, and nine tenths below 557, in a spectrum that reaches 656. Half is carried by free paths of over 0.58 nm, in modes that hold 5.4% of the heat capacity. Half is carried by phonons that are faster than 2.7 km/s, and half by those that live longer than 0.23 ps. These medians follow whichever modes still carry the heat, so more scattering can raise them.", "By frequency, in steps of 100 cm⁻¹ from zero, the shares of the heat are 37, 10, 13, 11, 13 and 12%, with 4% above 600. By branch, counted from the lowest at each wavevector, the first 6 carry 13, 17, 4, 0, 0 and 2%, and the other 60 together 64%.", "These are the 8 modes with the largest shares of the heat on this mesh of 343 wavevectors, each with its number of equivalent wavevectors, its frequency, speed and lifetime, and their joint share: branch 2 at q = (1/7, 1/7, 1/7), ×8, 29 cm⁻¹, 3.3 km/s, 5.9 ps, 7.8%; branch 1 at q = (1/7, 1/7, 1/7), ×8, 29 cm⁻¹, 3.3 km/s, 5.9 ps, 7.8%; branch 2 at q = (3/7, 1/7, 1/7), ×24, 48 cm⁻¹, 3.2 km/s, 1.1 ps, 2.8%; branch 2 at q = (2/7, 2/7, 0), ×12, 50 cm⁻¹, 2.9 km/s, 2.0 ps, 2.3%; branch 3 at q = (1/7, 1/7, 1/7), ×8, 52 cm⁻¹, 5.9 km/s, 0.50 ps, 2.1%; branch 3 at q = (2/7, 0, 0), ×6, 67 cm⁻¹, 6.0 km/s, 0.54 ps, 1.6%; branch 1 at q = (3/7, 1/7, 1/7), ×24, 42 cm⁻¹, 2.5 km/s, 0.63 ps, 1.0%; branch 6 at q = (2/7, 2/7, 0), ×12, 82 cm⁻¹, 4.6 km/s, 0.34 ps, 1.0%. The modes nearest Γ also stand for the longer waves that the mesh misses, so their shares, and those of the lowest frequencies, depend on the mesh. The four-phonon rates are sampled at random, so the lifetime and share of a mode that is scattered mostly that way can be far off.", "It would be 11% higher without four-phonon scattering, the same with one isotope of each element, and the same by relaxation times, which treat every collision as resisting the flow. Tunnelling between modes gives 64% of it, or 1.1 W/(m K), which is left out of the shares of the heat above. Our own correction for the longest sound waves, which phono3py's mesh samples poorly, gives 3% of the conductivity. In grains of 100 nm, whose walls scatter every phonon, it is 1.68 W/(m K), or 99% as much. That includes 1.1 W/(m K) of tunnelling, which was calculated again with the walls' scattering added to the modes' widths. Of the heat in those grains, tunnelling aside, half is carried below 230 cm⁻¹ and nine tenths below 559, and the lowest three branches carry 31%. Tunnelling isn't calculated again for the mean values without four-phonon scattering and with one isotope of each element, but is held at 1.1 W/(m K).", "By the fitted force constants, the lowest optical mode at Γ is 68 cm⁻¹, with 99% of its kinetic energy on In; and the lowest mode of the waves that double the cell, at X, is 16 cm⁻¹, with 67% of its kinetic energy on O (65% on O2), 21% on Fe and 12% on In. Under 40 cm⁻¹ the fit can be off by tens of cm⁻¹, and can hide a weak instability. A mode can be low because its atoms are heavy, so these shares needn't show which atom is held most loosely.", "At 300 K its phonons are strongly damped. Heat then also shifts their frequencies, which is left out, and can change the value by a third or more.", "In its harmonic spectrum, by frozen waves, a mode at Γ or on the zone's boundary is too soft, beside the calculation's noise, to be sure of its frequency or that it's real.", "The remaining notes are on the crystal's structure and ground state.", "The magnetic order is undecided, since the lowest states are too close to rank with confidence.", "The Fe ions lie on a symmetry axis and, by a rough count from the net moment, may have their d level partly filled, and no run started from a Jahn–Teller distortion that alternates from ion to ion. So r²SCAN+U could have missed a gap that needs such a distortion, or an order of the orbitals or charges.", "The crystal comes out as a metal with its U, which suits insulators: a U favours moments, and an order of charges or orbitals that would open a gap can be missed."]}, "run_times": {"this_property": ["Drawing of randomly displaced supercells: 1 s on 4 vCPUs (AMD EPYC).", "r²SCAN+U single point, 36 runs (spin-polarised): from 71 s (66 atoms, 24 k-points) to 11 min (110 atoms, 50 k-points) on 16 vCPUs, summing to 1.9 h.", "phono3py and FourPhonon, phonon Boltzmann transport with three-phonon scattering and randomly sampled four-phonon processes, after a fit of force constants to given forces (22 atoms, 343 three-phonon q-points): 94 s on 16 vCPUs (AMD EPYC).", "Together these used 30 vCPU-hours."]}}